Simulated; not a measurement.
{"film": "amorphous In–Ga oxide (In:Ga = 1:5)", "defect": "one added H", "method": "Plane-wave PAW DFT in VASP 6.6.1, with the potentials In_d, Ga_d_GW, Zn, O and H, at 450 eV, in a periodic amorphous cell of about 72 metal atoms, made self-consistent at the one k-point (¼, ¼, ¼). Each run begins with a rough one in PBEsol, which in a charged cell gives a BRMIX warning, as it starts from neutral atoms. Every run is a single point at a structure that r²SCAN relaxed in our DFT code, in a cell that a learned potential had quenched. A defect's structure is a minimum from a search about one site. It needn't be the lowest there, nor its charge the stable one. The cell has one defect for about 100 O, and a uniform background cancels any charge. Its O are matched to the perfect film's by the least movement, which also names any vacant site, and a distance from the defect is from the nearest of that site and its H. r²SCAN and LAK are meta-GGAs, and HSE06 is a screened hybrid. A shift is a core electron's binding energy, as XPS sees it, less its element's mean in the perfect cell. An initial-state shift has no hole, and is that of the depth of r²SCAN's 1s level, for the metals too. A shift with the hole comes from the cost in total energy of taking an electron from one atom's O 1s, In 3d, Ga 2p or Zn 2p shell and out of the cell, while the valence electrons relax, without spin, and the atoms and the other core electrons are held. That cost less the 1s level's depth is set against its mean over eight O, or two atoms of that metal, drawn at random from the perfect cell, and the difference is added to the initial-state shift. A defect's cell is aligned with the perfect one on the levels of the half of the atoms that lie furthest from the defect. The atoms described are any hydroxyl's O, the nearest metal to any H on metal and, where electrons are trapped, the nearby metal or pair of metals whose spheres gain most s electrons in r²SCAN. Beside an H, those must also match the metals that hold the electrons in our DFT code. If that leaves no O or no metal, the most changed one is added, which is that within 4 Å whose 1s level the defect moves most, up or down. In, Ga and Zn count as bonded to O within 2.65, 2.35 and 2.5 Å, and to H within 2.45, 2.2 and 2.25, and H to O within 1.3.", "film's_making": "The film is modelled by 8 cubic, periodic and stoichiometric cells of 180 atoms, with no surface and no hydrogen of their own. A learned potential cooled each from a melt, at 10 K/ps from 1,900 to 700 K, at no pressure. r²SCAN relaxed the cells to zero pressure, though a cube keeps a shear stress of about 1 GPa, and aged them: it put a vacancy (neutral, and +2) or a proton at each O, or a hydride beside each metal atom, relaxed, undid that and relaxed again, and kept any form that was over 0.04 eV lower with no O–O or metal–metal bond. A wider search can still find lower ones. A sputtered or ALD film isn't made so, and its structure may differ.", "known_errors": "An initial-state shift can have the wrong sign beside a defect: in our first 450 or so defects, r²SCAN's hole added 0.4 to 1.0 eV at a hydroxyl, and took 0.3 to 1.0 eV from a metal with trapped electrons, 0.2 ± 0.1 from a hydride's metal and 0.1 ± 0.2 from an O beside a vacancy. Beside a charged defect that was alone, with no free carriers, the shifts would be roughly 0.2 eV higher for each positive charge and lower for each negative one, which can be 100% of them, and that isn't added. The few drawn atoms leave the zero of the shifts with a hole unsure by about 0.04 eV, or 8% of a shift of 0.5 eV. In five defects' cells, a cutoff of 600 eV or four k-points moved r²SCAN's shifts by at most 0.01 eV, or 2% of their mean size. Between gases, such shifts were within about 5% of those of PySCF with all electrons, though each metal had only two or three gases. No larger cell was tried, and no second code has repeated a film.", "lab_check": "Against hydroxyls' measured O 1s shifts in eight crystalline hydroxides and oxyhydroxides, r²SCAN's were 14% (0.16 eV) off on average, mostly too small, which passes our bar of 25%. LAK's and HSE06's were 12% off. In amorphous InGaZnO₄, ZnGa₂O₄ and ZnAl₂O₄, seven separations of O 1s from a metal's line, less the same in that metal's own oxide, were 92% (0.23 eV) off in r²SCAN, which misses that bar, though the sources themselves scatter by 0.1 to 0.3 eV. The shifts of metal–metal bonds in GaSe and InSe had the right sign and were 33% too small, but are too few for a test. No shift at a vacancy or a hydride was checked.", "series": "XPS shifts: added H atoms in amorphous In–Ga oxide (In:Ga = 1:5)", "cell": {"name": "cell 3, site 167", "atoms_with_no_defect": "In12 Ga60 O108", "side_Å": 13.06, "film's_density_g/cm³": 5.5}, "charge": "+1", "hydrogen_is": "a hydroxyl", "atoms_within_4_Å_of_the_defect_or_described_below,_by_their_numbers_in_this_cell,_xyz_in_Å": "H 180: 0.00 0.00 0.00; O 170: 0.47 -0.57 -0.63; O 102: -0.11 1.36 1.40; Ga 48: -0.34 -2.25 -0.72; O 176: 0.15 1.97 -1.35; Ga 52: 1.34 0.64 -2.06; Ga 32: 0.89 0.21 2.46; O 83: -2.46 -0.51 1.09; Ga 25: 0.53 2.76 0.30; Ga 50: -1.96 1.21 2.03; O 124: 2.46 -0.54 1.79; O 113: -2.01 -1.82 -1.56; O 130: -0.48 -0.88 2.99; O 177: -0.40 -3.00 0.90; Ga 44: -1.56 1.94 -2.15; Ga 24: -3.16 -0.71 -0.61; O 167: 3.03 0.63 -1.20; O 73: -2.98 1.00 -1.26; O 149: 1.39 -1.00 -3.02; Ga 42: 3.52 -0.53 0.18; O 98: 3.04 -2.23 -0.44; O 72: 2.28 3.10 0.57; O 90: 0.59 -3.37 -1.91", "about_this_form": ["The film doesn't go back once this defect is undone, so its changes include a lasting rearrangement."], "atoms": [{"line": "O 1s of atom 170", "is": "a hydroxyl's O", "neighbours_(and_how_many_O_each_metal_has)": "Ga at 1.87 Å (4 O), Ga at 2.06 Å (5 O); H at 0.972 Å", "from_the_defect_Å": 0.97, "in_the_perfect_film": "Ga at 1.86 Å (4 O), Ga at 1.87 Å (4 O), Ga at 2.13 Å (5 O)", "moved_from_there_Å": 0.23, "initial-state_shift_in_r²SCAN_eV": 0.38, "of_which_the_change_from_the_perfect_film_eV": 0.52, "shift_with_the_hole_eV": {"r²SCAN": 1.05, "LAK": 1.18, "HSE06": 1.05}}, {"line": "Ga 2p of atom 24", "is": "the most changed metal within 4 Å", "neighbours": "O at 1.84, 1.85, 1.87 and 1.89 Å; nearest metal Ga at 3.17 Å", "from_the_defect_Å": 3.3, "in_the_perfect_film": "O at 1.86, 1.87, 1.88 and 1.89 Å; nearest metal Ga at 3.17 Å", "moved_from_there_Å": 0.49, "initial-state_shift_in_r²SCAN_eV": 0.01, "of_which_the_change_from_the_perfect_film_eV": -0.33, "shift_with_the_hole_eV": {"r²SCAN": 0.05, "LAK": 0.01, "HSE06": 0.08}}], "other_atoms_within_4_Å": {"columns": "the atom (and its neighbours), its distance from the defect in Å, its initial-state shift in r²SCAN, and the change in that from the perfect film, in eV", "rows": ["O 102 (Ga3) 1.96 0.52 0.11", "Ga 48 (4 O) 2.39 -0.24 0.08", "O 176 (Ga3) 2.39 0.12 -0.03", "Ga 52 (5 O) 2.54 -0.02 -0.05", "Ga 32 (4 O) 2.62 0.20 0.00", "O 83 (InGa2) 2.74 -0.27 0.01", "Ga 25 (4 O) 2.83 -0.27 0.00", "Ga 50 (5 O, was 4 O) 3.07 0.21 -0.07", "O 124 (Ga3) 3.09 0.64 0.09", "O 113 (InGa2) 3.13 0.47 -0.03", "O 130 (InGa2) 3.16 -0.43 -0.37", "O 177 (Ga2) 3.16 -0.99 0.06", "Ga 44 (4 O) 3.29 -0.25 -0.10", "O 167 (Ga3) 3.32 0.00 0.02", "O 73 (Ga3) 3.39 -0.01 -0.33", "O 149 (Ga3) 3.47 -0.10 -0.15", "Ga 42 (4 O) 3.56 -0.03 0.12", "O 98 (Ga3) 3.79 0.16 -0.02", "O 72 (In2Ga) 3.89 -0.60 -0.07", "O 90 (Ga3) 3.92 0.03 -0.02"]}, "initial-state_shifts_in_r²SCAN_of_the_cell's_107_O_other_than_a_hydroxyl's": {"mean_change_from_the_perfect_film_of_the_13_within_4_Å_eV": -0.06, "greatest_eV": {"here": 0.99, "at_the_same_sites_in_the_perfect_film": 0.94}, "number_over_+0.8_eV": {"here": 3, "at_the_same_sites_in_the_perfect_film": 2}}, "rough_addition_to_the_shifts_beside_the_defect_if_it_were_alone,_with_no_background_or_free_carriers,_as_a_point_charge_in_the_film's_calculated_static_permittivity_eV": 0.22, "mean_seconds_for_one_hole_on_16_vCPUs,_with_the_last_two_starting_from_r²SCAN's_orbitals": {"the start in PBEsol": 333, "r²SCAN": 524, "LAK": 644, "HSE06": 3502}, "run_times": ["r²SCAN ground state, with core levels and field gradients, in VASP, 2 runs (180 to 181 atoms): 642 to 668 s each on 16 vCPUs (AMD EPYC, Intel Xeon).", "single points with a core hole in r²SCAN, then LAK, then HSE06, in VASP, 2 runs (181 atoms): 4,477 to 5,532 s each on 16 vCPUs (AMD EPYC).", "LAK ground state, with core levels and field gradients, in VASP (181 atoms): 992 s on 16 vCPUs (AMD EPYC).", "HSE06 ground state, with core levels and field gradients, in VASP (181 atoms): 2,665 s on 16 vCPUs (Intel Xeon)."]}